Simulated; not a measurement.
{"formula": "Co5FeO12", "space_group": "C2/m", "property": "band gap", "method": {"name": "HSE06, without phonons or spin–orbit coupling", "program": "dft", "known_error": "In our tests on 44 magnetic insulators of 3d metals, HSE06 missed the measured gap, mostly an edge of absorption, by 0.7 eV on average, and was usually too wide."}, "notes": ["Whether the gap is direct is left open, since the calculated cell is nearly 3 copies of a smaller one, whose bands it folds together.", "The remaining notes are on the crystal's structure and ground state.", "r²SCAN+U+rVV10 can choose the wrong magnetic order, or give one to a crystal that really has none."], "caution": "The crystal's structure or ground state is in some doubt; see the notes after the results.", "values": {"band_gap_eV": 1.98, "gap_type": null, "least_direct_gap_eV": null, "sizes_of_the_largest_moments_within_atomic_spheres_μB": {"Fe": 2.83, "Co": 1.06}}, "structure": {"cell": {"a": 4.864, "b": 8.424, "c": 8.847, "beta": 100.55}, "sites": [["Co", "2a", 0, 0, 0], ["Co", "4g", 0, 0.3333, 0], ["Co", "4h", 0, 0.1667, 0.5], ["Fe", "2d", 0, 0.5, 0.5], ["O", "4i", 0.1328, 0, 0.3918], ["O", "4i", 0.2979, 0, 0.8933], ["O", "8j", 0.2023, 0.1668, 0.1067], ["O", "8j", 0.1295, 0.3344, 0.3918]], "relaxed_in": "r²SCAN+U+rVV10 (U = 2.3 eV on Co and 2.5 eV on Fe)", "starting_structure": "a calculated one from the Materials Project"}, "ground_state": {"method": "r²SCAN+U+rVV10", "program": "dft", "energy_above_hull_meV_per_atom": 214, "band_gap_eV": 1.07, "magnetic_order": "ferrimagnetic", "kind_of_order_is_decided_in_this_method": false}, "notes_on_the_results": {"notes": ["The remaining notes are on the crystal's structure and ground state.", "The magnetic order is undecided, since the lowest states are too close to rank with confidence."]}, "run_times": {"this_property": ["HSE06 single point with band energies (18 atoms, 45 k-points, bands at 8 k-points, spin-polarised): 91 s on 16 vCPUs (AMD EPYC)."]}}